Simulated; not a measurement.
{"formula": "OsB2", "space_group": "Pmmn", "property": "the elastic constants, and the bulk, shear and Young's moduli", "method": {"name": "small strains, starting from the crystal as relaxed in PBE+D3", "program": "our DFT code", "run_in": "PBE+D3", "as_run": ["Our DFT code strained the relaxed crystal, in PBE+D3."], "in_general": "The cell is strained slightly along each independent direction, its atoms are relaxed, and the elastic constants are read from the stresses, in the ground state's own method and magnetic order. The moduli are Hill's means for a dense polycrystal at 0 K. They say how a perfect crystal gives at first, and nothing of when it yields or breaks. Our DFT code, VASP or ABINIT gives the forces and stresses, and our own scripts fit the constants to them. Outside our DFT code they also relax the atoms, and they correct VASP's stress for its cutoff."}, "notes": ["Our DFT code strained the relaxed crystal, in PBE+D3."], "values": {"bulk_modulus_in_GPa": 328, "shear_modulus_in_GPa": 182, "Young's_modulus_in_GPa": 460}, "structure": {"origin_choice": 2, "cell": {"a": 2.861, "b": 4.662, "c": 4.069}, "sites": [["Os", "2a", 0.25, 0.25, 0.1532], ["B", "4e", 0.25, 0.0562, 0.6372]], "relaxed_in": "PBE+D3", "starting_structure": "a measured one from the Crystallography Open Database"}, "notes_on_the_results": {"notes": ["Elastic constants in GPa (atoms relaxed under strains of about 2%, x along a and y in the plane of a and b): C₁₁ = 569, C₁₂ = 186, C₁₃ = 128, C₂₂ = 592, C₂₃ = 192, C₃₃ = 802, C₄₄ = 216, C₅₅ = 83.5, C₆₆ = 202.", "A polycrystal, by Hill's mean: bulk modulus 328 GPa, shear modulus 182 GPa, Young's modulus 460 GPa, Poisson's ratio 0.27."]}, "run_times": {"this_calculation": ["Our DFT code, PBE+D3 relaxation in a fixed cell for the elastic constants, 6 runs (6 atoms, 6,120 k-points): from 21 s (5 steps) to 35 s (6 steps) on 16 vCPUs (AMD EPYC), summing to 2.5 min."]}}